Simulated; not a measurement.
{"formula": "Sr2Cu3ZnAl4", "space_group": "P-4m2", "property": "relaxed structure and formation energy", "method": {"name": "r²SCAN", "program": "dft", "known_error": "On alloys and other crystals with few anions or none in our tests, it missed measured formation enthalpies by 0.05 eV per atom and volumes by 1.5% on average. Its competing phases and elements may have used any of our builds. Put on one zero, their energies agreed within 0.13 meV per atom in nine of ten, but about one magnetic run in fifty ended in another state."}, "notes": ["A learned potential took the relaxation's first steps, and DFT finished it. No distortion of lower symmetry was looked for, except any that an order of spins or orbitals brings, so the crystal may be unstable against one.", "The hull is built from a list of measured and predicted phases of these elements, in the same method. Most of those were relaxed by a learned potential and then loosely by DFT, which in a few left the potential's cell as it was.", "In our tests the cohesive energies of 22 transition metals missed by 0.4 eV per atom on average, and a compound carries its elements' errors in proportion.", "The states at the Fermi level are averaged over about 0.1 eV.", "A label such as Cu1 counts that element's sites, in the structure's order.", "The formation energy is relative to fcc Sr (ferromagnetic in r²SCAN, unlike the real metal; the moments lower that metal by about 8 meV per Sr atom), fcc Cu, hcp Zn and fcc Al.", "Our list of phases has no other structure of this formula, so none was compared."], "values": {"formation_energy_eV_per_atom": -0.24, "energy_above_hull_meV_per_atom": 83, "cohesive_energy_eV_per_atom": 3.35, "band_gap_eV": 0.0, "states_at_fermi_level_per_eV_per_atom": 0.46, "unenhanced_sommerfeld_coefficient_mJ_per_K2_per_mol_of_atoms": 1.08, "density_g_per_cm3": 4.59, "volume_Å3_per_atom": 19.49, "magnetic_order": "none", "dimensions_of_bonding": 3, "is_polar": false, "nearest_neighbours_Å": {"Cu–Al": 2.53, "Zn–Al": 2.54, "Sr–Al": 3.3}, "neighbours": {"Sr": "8 Al (4 at 3.30 and 4 at 3.40 Å), 6 Cu (4 at 3.32 and 2 at 3.38 Å) and 2 Zn at 3.38 Å", "Cu1": "4 Al at 2.54 Å, 4 Zn at 3.05 Å and 4 Sr at 3.38 Å [distorted cuboctahedron]", "Cu2": "5 Al (4 at 2.53 and 1 at 2.57 Å) and 4 Sr at 3.32 Å", "Zn": "4 Al at 2.54 Å, 4 Cu at 3.05 Å and 4 Sr at 3.38 Å [distorted cuboctahedron]", "Al1 and Al2": "4 Cu at 2.53 Å, 4 Al at 3.05 Å and 4 Sr at 3.40 Å [distorted cuboctahedron]", "Al3": "3 Cu (2 at 2.54 and 1 at 2.57 Å), 2 Zn at 2.54 Å and 4 Sr at 3.30 Å"}, "lowest_mixture_of_other_formulas": [{"formula": "SrCuAl2", "space_group": "Cmcm", "share_of_atoms": 0.5, "formation_energy_eV_per_atom": -0.327, "structure_is_by_analogy": true}, {"formula": "SrCu7Al6", "space_group": "Cmcm", "share_of_atoms": 0.35, "formation_energy_eV_per_atom": -0.351, "structure_is_by_analogy": true}, {"formula": "SrZn2", "space_group": "Imma", "share_of_atoms": 0.15, "formation_energy_eV_per_atom": -0.246, "structure_is_from": "the Materials Project"}], "energy_above_that_mixture_meV_per_atom": 83}, "structure": {"cell": {"a": 4.31, "c": 10.488}, "sites": [["Sr", "2g", 0, 0.5, 0.2487], ["Cu", "1a", 0, 0, 0], ["Cu", "2g", 0, 0.5, 0.6263], ["Zn", "1b", 0.5, 0.5, 0], ["Al", "1c", 0.5, 0.5, 0.5], ["Al", "1d", 0, 0, 0.5], ["Al", "2g", 0, 0.5, 0.8716]], "relaxed_in": "r²SCAN", "before_relaxation": {"source": "a calculated one from the Alexandria database", "space_group": "P-4m2", "cell": {"a": 4.316, "c": 10.643}, "sites": [["Sr", "2g", 0, 0.5, 0.2498], ["Cu", "1a", 0, 0, 0], ["Cu", "2g", 0, 0.5, 0.6273], ["Zn", "1b", 0.5, 0.5, 0], ["Al", "1c", 0.5, 0.5, 0.5], ["Al", "1d", 0, 0, 0.5], ["Al", "2g", 0, 0.5, 0.869]]}}, "notes_on_the_results": {"notes": ["No lower state came from starting with parallel spins."]}, "run_times": {"relaxation_and_ground_state": ["The learned potential PET-MAD, first guess at the structure, which DFT may not use (10 atoms): 13 s on 4 vCPUs (AMD EPYC).", "r²SCAN single point, 5 runs (10 atoms): from 13 s (192 k-points, light settings) to 24 s (432 k-points) on 4 vCPUs (AMD EPYC), summing to 1.7 min.", "r²SCAN relaxation (10 atoms, 196 k-points, 6 steps): 29 s on 4 vCPUs (AMD EPYC).", "r²SCAN relaxation (10 atoms, 432 k-points, 4 steps): 14 s on 16 vCPUs (AMD EPYC).", "r²SCAN single point with band energies (10 atoms, 256 k-points, bands at 115 k-points): 15 s on 16 vCPUs (AMD EPYC).", "Together these used 17 vCPU-minutes."]}}